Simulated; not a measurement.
{"material": "amorphous SiO₂/largely crystalline HfO₂ with an oxide layer of 75% Pm and 25% Ce", "family": "dipole layers between amorphous silica and largely crystalline hafnia", "design": {"dopant": "Ce", "codopant": "Pm", "share": 75}, "added_cations_1e14_per_cm2": {"Ce": 1.81, "Pm": 5.44}, "method": "Learned potentials made this structure. NEP89 quenched the two films, and PET-MAD relaxed them, and then, with every mass set to 25 u, melted the middle of the stack at 5000 K, held it at 3200 K for 4.5 ps, cooled it to 1400 K in 9 ps and then to 100 K, and relaxed it. r²SCAN in our DFT code at 500 eV (PAW, Γ point, dipole correction) then relaxed it for up to 12 steps, towards 0.12 eV/Å. Atoms tagged 0 stayed where the potentials put them, and those tagged 2 moved as one body. The undoped stacks' and crystalline oxides' values were calculated beforehand in our DFT code, with the same PAW files. A threshold shift is the vacuum step of a blank, which is the same stack with a layer of HfO₂, less this stack's. The learned potential is poor for open 4f shells, so it melted La in place of Pm, and only the DFT relaxation tells the two apart. There Pm is trivalent, with its 4f electrons held in the core, so their levels are left out of the gap.", "check_against_measurements": "This method missed its check: for six elements, differences between mean shifts were 0.32 V off, where 0.25 was allowed and predicting no change gives 0.44. That supports a large change's direction, and not its size. The other quantities are unchecked. No measured shift was compared for Ce. No measured shift was compared for Pm.", "limits": "There is no silicon channel, gate metal or fixed charge, and the layer was put at the interface by hand. The potentials have no explicit long-range electrostatics. PET-MAD's energies favour large dipoles more than r²SCAN's do, so it probably exaggerates differences between layers. The slab's free faces can set its gap. The melt's height is fixed by an assumed volume for each oxide, which the added thickness mostly repeats.", "note": "This is one small glass. Its step scatters from glass to glass by 0.6 to 1.2 V, depending on the layer, so only the mean of many is a prediction. A state's shares are as our DFT code divides it among the atoms, and another division would give other shares.", "caution": "Some of these results are doubtful; see the notes after them.", "zero_of_the_shifts": "The blank only adds HfO₂ to HfO₂, which should shift nothing, yet its vacuum step lies 0.26 ± 0.05 V from that of the stack with no layer, for an unknown cause. So the zero of these shifts is unsure by about that much, and those from the blank were mostly more negative than the measured ones.", "threshold_shift_of_all_cells_V": {"mean": -0.546, "standard_error": 0.064, "cells": 127, "mean_from_the_stack_with_no_layer": -0.279}, "r2SCAN": {"vacuum_step_hafnia_less_silica_eV": 0.236, "slab_gap_eV": 1.994, "highest_filled_state_shares": {"Si": 0.0, "O": 0.95, "Hf": 0.05, "Pm": 0.0, "Ce": 0.0}, "lowest_empty_state_shares": {"Si": 0.0, "O": 0.05, "Hf": 0.0, "Pm": 0.0, "Ce": 0.95}, "threshold_shift_V": -1.198, "largest_force_left_eV_per_angstrom": 0.124, "dopants": {"Ce": {"effective_coordination_number": 5.55, "oxygen_bond_angstrom": 2.248, "share_of_its_oxygens_on_Si": 0.2, "share_of_its_oxygens_on_Hf": 0.8}, "Pm": {"effective_coordination_number": 5.1, "oxygen_bond_angstrom": 2.347, "share_of_its_oxygens_on_Si": 0.43, "share_of_its_oxygens_on_Hf": 0.64}}, "Si_O_Si_bridges": 42, "oxygens_on_one_Si": 12, "O_O_bonds": 0}, "structure_from_the_learned_potentials": {"cell_angstrom": [10.5, 10.5, 29.0], "elements": "Si O Si O O Si Si O Si O O O O Si O Si O O O O Si O Si O O Si Si Si O O O O Si O O Si O O O Si O O O Si O Si O O O O O O O Si Si O O O O O O O Si Si Si O Si O O Si O O Hf Hf Hf Hf Hf O O O Hf Hf O Hf Hf O O O O O O Hf O O O O O O Hf Hf O Hf O O O O O O Hf O O O Hf O Hf O Hf Hf O O O O O Hf O Hf O O O O O Hf Hf O Hf Hf O O O O O O O O Pm Pm Pm O O O O O O Pm O Ce O O Ce Pm Pm O O O O", "tags": "111100101001000000000101111000010101001010100010101100110001111111110011222122222111221121121212111112121112121222121121221212121221122121112122111111111111111111111", "positions_angstrom": [[6.729, 4.686, 8.802], [6.309, 0.446, 13.703], [1.366, 0.743, 12.658], [3.625, 7.434, 11.63], [0.617, 8.298, 5.512], [5.634, 7.336, 8.193], [7.387, 1.722, 13.66], [6.863, 6.361, 8.642], [10.071, 8.099, 11.166], [8.092, 10.269, 7.588], [0.619, 5.64, 5.648], [4.857, 7.769, 9.547], [3.835, 1.949, 5.022], [0.667, 4.243, 6.478], [4.625, 6.351, 7.367], [8.202, 0.136, 5.994], [4.425, 3.103, 7.263], [7.179, 9.641, 5.182], [0.771, 4.534, 8.076], [8.822, 2.155, 8.223], [4.677, 1.736, 8.102], [5.176, 4.398, 9.273], [8.435, 2.931, 6.856], [2.418, 8.693, 9.379], [6.404, 5.44, 12.097], [4.035, 3.486, 10.049], [5.829, 9.448, 14.322], [1.352, 7.004, 6.108], [7.817, 1.752, 5.871], [5.42, 7.312, 5.02], [9.778, 3.491, 6.156], [10.263, 8.286, 9.543], [3.579, 0.453, 5.665], [2.754, 0.144, 12.049], [2.006, 3.444, 6.045], [3.274, 7.492, 10.059], [9.753, 10.49, 5.514], [1.272, 7.04, 7.741], [4.1, 3.647, 11.622], [5.799, 8.831, 5.587], [4.636, 9.088, 13.272], [2.869, 7.014, 5.559], [5.326, 9.518, 15.814], [7.788, 0.97, 8.637], [6.238, 1.427, 8.426], [0.658, 9.84, 6.01], [7.506, 4.084, 10.102], [2.009, 0.063, 5.455], [0.46, 5.396, 13.215], [0.725, 9.852, 7.619], [8.176, 0.678, 10.208], [2.54, 6.106, 9.704], [3.978, 0.544, 7.243], [3.627, 3.347, 5.868], [10.018, 5.311, 11.966], [0.196, 0.786, 11.483], [5.976, 8.555, 7.18], [4.214, 4.76, 5.269], [7.401, 4.099, 7.379], [0.384, 4.9, 10.631], [1.02, 8.123, 11.799], [4.199, 1.911, 9.629], [7.297, 4.145, 11.748], [1.49, 4.864, 9.47], [9.126, 0.369, 11.516], [7.413, 2.373, 15.107], [1.022, 8.501, 8.556], [8.818, 4.263, 12.276], [4.566, 9.791, 5.104], [4.319, 6.324, 5.764], [9.246, 6.73, 11.524], [2.504, 3.642, 9.585], [6.87, 4.478, 22.448], [9.457, 2.725, 23.546], [4.207, 9.728, 23.539], [4.304, 0.213, 17.055], [9.459, 9.725, 23.544], [8.31, 0.979, 23.972], [5.46, 6.226, 21.963], [2.739, 6.227, 22.159], [1.623, 4.478, 22.45], [5.538, 3.666, 15.987], [4.6, 1.782, 15.904], [2.552, 8.645, 13.012], [9.456, 6.224, 23.546], [5.501, 4.481, 23.923], [1.894, 2.937, 18.207], [9.64, 5.689, 16.826], [0.25, 7.98, 23.912], [6.713, 5.297, 15.55], [9.503, 3.09, 18.903], [1.623, 7.978, 22.443], [4.074, 4.372, 17.077], [8.309, 4.478, 23.974], [6.914, 4.543, 20.284], [0.25, 4.474, 23.92], [1.523, 8.085, 20.313], [1.205, 0.816, 20.322], [0.927, 6.289, 15.877], [5.229, 10.098, 19.879], [4.436, 1.316, 18.995], [6.872, 7.973, 22.444], [6.317, 8.139, 20.236], [2.736, 2.73, 22.162], [6.615, 1.071, 20.385], [10.258, 1.085, 16.246], [4.414, 4.334, 19.891], [0.212, 2.72, 21.964], [5.714, 2.803, 19.691], [7.991, 6.224, 22.152], [2.493, 0.165, 16.295], [5.457, 2.736, 21.963], [6.873, 0.978, 22.444], [2.736, 9.729, 22.151], [2.37, 7.931, 18.497], [5.499, 0.98, 23.911], [0.678, 2.643, 19.771], [0.027, 9.567, 19.92], [8.31, 7.971, 23.972], [3.931, 6.609, 18.921], [7.986, 2.73, 22.158], [3.06, 7.982, 23.97], [1.423, 4.432, 20.289], [4.207, 2.73, 23.549], [3.799, 9.332, 18.656], [1.621, 0.978, 22.445], [8.904, 10.404, 19.104], [3.06, 0.976, 23.97], [6.475, 2.982, 17.839], [0.209, 9.729, 21.959], [5.5, 7.978, 23.915], [7.773, 8.659, 18.645], [5.725, 6.153, 19.741], [3.059, 4.481, 23.98], [4.208, 6.228, 23.548], [2.898, 4.704, 18.619], [5.459, 9.724, 21.956], [10.096, 7.587, 15.055], [2.406, 7.122, 14.193], [7.191, 6.634, 18.31], [0.216, 6.223, 21.965], [4.419, 3.754, 14.278], [0.25, 0.973, 23.918], [7.983, 9.725, 22.162], [4.272, 1.815, 13.067], [8.297, 1.53, 17.487], [2.774, 5.063, 13.25], [8.5, 8.761, 16.81], [9.313, 7.878, 19.718], [6.326, 10.064, 18.215], [8.988, 9.239, 11.642], [1.923, 7.933, 16.5], [8.651, 1.061, 12.902], [9.606, 5.619, 19.218], [1.415, 6.032, 18.054], [8.061, 6.811, 15.801], [6.74, 2.752, 12.491], [6.943, 8.3, 14.017], [0.413, 9.559, 16.029], [1.785, 2.404, 15.927], [6.253, 7.586, 11.924], [1.8, 2.136, 13.376], [1.079, 10.05, 13.776], [0.899, 9.425, 18.176], [1.789, 4.602, 15.366]]}, "structure_after_r2SCAN": {"cell_angstrom": [10.5, 10.5, 29.0], "elements": "Si O Si O O Si Si O Si O O O O Si O Si O O O O Si O Si O O Si Si Si O O O O Si O O Si O O O Si O O O Si O Si O O O O O O O Si Si O O O O O O O Si Si Si O Si O O Si O O Hf Hf Hf Hf Hf O O O Hf Hf O Hf Hf O O O O O O Hf O O O O O O Hf Hf O Hf O O O O O O Hf O O O Hf O Hf O Hf Hf O O O O O Hf O Hf O O O O O Hf Hf O Hf Hf O O O O O O O O Pm Pm Pm O O O O O O Pm O Ce O O Ce Pm Pm O O O O", "tags": "111100101001000000000101111000010101001010100010101100110001111111110011222122222111221121121212111112121112121222121121221212121221122121112122111111111111111111111", "positions_angstrom": [[6.75, 4.696, 8.802], [6.229, 0.723, 13.562], [1.416, 1.084, 12.563], [3.628, 7.483, 11.62], [0.617, 8.298, 5.512], [5.634, 7.336, 8.193], [7.393, 1.922, 13.557], [6.863, 6.361, 8.642], [10.131, 8.211, 11.148], [8.092, 10.269, 7.588], [0.619, 5.64, 5.648], [4.876, 7.795, 9.547], [3.835, 1.949, 5.022], [0.667, 4.243, 6.478], [4.625, 6.351, 7.367], [8.202, 0.136, 5.994], [4.425, 3.103, 7.263], [7.179, 9.641, 5.182], [0.771, 4.534, 8.076], [8.822, 2.155, 8.223], [4.677, 1.736, 8.102], [5.212, 4.378, 9.276], [8.435, 2.931, 6.856], [2.451, 8.703, 9.334], [6.458, 5.602, 11.926], [4.033, 3.495, 10.039], [5.745, 9.74, 14.17], [1.352, 7.004, 6.108], [7.817, 1.752, 5.871], [5.42, 7.312, 5.02], [9.778, 3.491, 6.156], [10.268, 8.323, 9.515], [3.579, 0.453, 5.665], [2.849, 0.509, 12.056], [2.006, 3.444, 6.045], [3.29, 7.507, 10.045], [9.753, 10.49, 5.514], [1.272, 7.04, 7.741], [3.978, 3.78, 11.591], [5.799, 8.831, 5.587], [4.622, 9.27, 13.078], [2.869, 7.014, 5.559], [5.084, 9.904, 15.593], [7.788, 0.97, 8.637], [6.238, 1.427, 8.426], [0.658, 9.84, 6.01], [7.594, 4.124, 10.056], [2.009, 0.063, 5.455], [0.423, 5.592, 13.297], [0.725, 9.852, 7.619], [8.181, 0.703, 10.195], [2.596, 6.112, 9.672], [3.978, 0.544, 7.243], [3.627, 3.347, 5.868], [10.059, 5.432, 11.99], [0.228, 1.072, 11.394], [5.976, 8.555, 7.18], [4.214, 4.76, 5.269], [7.401, 4.099, 7.379], [0.526, 4.962, 10.724], [1.115, 8.262, 11.702], [4.214, 1.921, 9.632], [7.346, 4.296, 11.682], [1.527, 4.87, 9.462], [9.194, 0.518, 11.484], [7.526, 2.638, 14.958], [1.034, 8.508, 8.546], [8.862, 4.376, 12.244], [4.566, 9.791, 5.104], [4.319, 6.324, 5.764], [9.333, 6.838, 11.499], [2.537, 3.645, 9.466], [6.876, 5.131, 22.085], [9.463, 3.378, 23.184], [4.213, 10.38, 23.176], [4.237, 0.857, 16.745], [9.465, 10.378, 23.181], [8.316, 1.632, 23.609], [5.467, 6.879, 21.6], [2.745, 6.88, 21.796], [1.629, 5.131, 22.087], [5.696, 4.19, 15.708], [4.9, 2.265, 15.556], [2.552, 8.939, 12.93], [9.462, 6.877, 23.183], [5.507, 5.134, 23.56], [2.011, 3.518, 17.848], [9.72, 6.227, 16.635], [0.257, 8.633, 23.55], [6.951, 5.631, 15.049], [9.619, 3.644, 18.494], [1.63, 8.631, 22.08], [4.404, 5.155, 16.795], [8.315, 5.131, 23.611], [6.871, 5.188, 19.931], [0.256, 5.126, 23.557], [1.521, 8.676, 19.93], [1.232, 1.433, 19.966], [0.984, 6.784, 15.574], [5.3, 10.748, 19.511], [4.463, 1.947, 18.632], [6.878, 8.626, 22.081], [6.361, 8.776, 19.875], [2.742, 3.383, 21.8], [6.646, 1.734, 20.017], [10.042, 1.57, 15.96], [4.351, 4.955, 19.536], [0.218, 3.373, 21.601], [5.701, 3.467, 19.373], [7.997, 6.877, 21.79], [2.482, 0.977, 15.905], [5.464, 3.389, 21.6], [6.88, 1.631, 22.082], [2.742, 10.382, 21.788], [2.412, 8.584, 18.127], [5.506, 1.632, 23.548], [0.761, 3.266, 19.408], [0.062, 10.187, 19.563], [8.316, 8.624, 23.609], [3.932, 7.257, 18.565], [7.992, 3.383, 21.795], [3.066, 8.635, 23.607], [1.396, 5.108, 19.902], [4.213, 3.382, 23.186], [3.834, 9.973, 18.329], [1.627, 1.631, 22.082], [8.915, 10.96, 18.779], [3.066, 1.629, 23.607], [6.552, 3.583, 17.562], [0.215, 10.382, 21.596], [5.507, 8.631, 23.552], [7.787, 9.231, 18.301], [5.713, 6.792, 19.363], [3.066, 5.134, 23.617], [4.214, 6.881, 23.186], [2.993, 5.312, 18.122], [5.465, 10.377, 21.593], [10.077, 8.027, 14.746], [2.459, 7.371, 14.044], [7.059, 7.303, 17.844], [0.222, 6.876, 21.603], [4.441, 4.272, 14.101], [0.256, 1.626, 23.555], [7.989, 10.378, 21.799], [4.258, 2.189, 13.238], [8.245, 2.091, 17.317], [2.732, 5.307, 13.142], [8.541, 9.323, 16.459], [9.358, 8.453, 19.32], [6.406, 10.709, 17.849], [9.145, 9.395, 11.656], [1.859, 8.562, 16.138], [8.651, 1.201, 12.844], [10.014, 6.312, 18.994], [1.48, 6.673, 17.722], [8.101, 7.236, 15.614], [6.717, 2.938, 12.407], [6.876, 8.6, 13.905], [0.179, 10.021, 15.759], [1.339, 2.901, 15.714], [6.052, 7.696, 11.961], [1.757, 2.493, 13.318], [1.061, 10.336, 13.596], [0.962, 10.106, 17.827], [1.928, 5.044, 15.352]]}, "notes_on_the_results": {"known_limit": "Where our DFT code holds a lanthanide's 4f shell in the core, it uses pslibrary's PAW files with an added f projector. That projector was set by agreement with VASP, so a repeat in VASP isn't wholly independent. "}, "run_times": ["melt and quench of 2 cells with the learned potential PET-MAD, 64 runs (165 atoms): 2,588 to 6,067 s each on 4 vCPUs (AMD EPYC, Intel Xeon).", "r²SCAN relaxation in our DFT code, 128 runs (165 atoms): 529 to 2,604 s each on 16 vCPUs (AMD EPYC, Intel Xeon).", "HSE06 single point in our DFT code, 4 runs (165 atoms): 817 to 1,322 s each on 16 vCPUs (AMD EPYC, Intel Xeon)."]}